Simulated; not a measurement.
{"formula": "C28H18Eu2N4O16S2", "space_group": "P-1", "property": "magnetic ground state among collinear orders", "method": {"name": "r²SCAN+rVV10", "program": "dft", "known_error": "On compounds whose moments are Eu's in our tests, it told rightly whether a magnet has a net moment or is an antiferromagnet in 40 of 65, gave a net moment to 25 of the 51 antiferromagnets, and gave moments to all 6 that have no magnetic order. Its competing phases and elements may have used any of our builds. Put on one zero, their energies agreed within 0.13 meV per atom in nine of ten, but about one magnetic run in fifty ended in another state."}, "notes": ["The formula unit of a net moment is EuC₁₄O₈N₂H₉S.", "The moments are spins alone, and a site's is that within a sphere whose radius is about 0.4 of its atom's shortest bond.", "The polarisation is averaged over about 0.1 eV.", "r²SCAN can make the volume of a compound of divalent Eu 5% too small. It also binds trivalent Eu too weakly, by about 0.6 eV for each Eu atom beyond its usual error, in our test against measurement."], "caution": "Some of these results are doubtful; see the notes after them.", "structure": {"cell": {"a": 7.493, "b": 9.514, "c": 10.107, "alpha": 100.18, "beta": 98.62, "gamma": 93.82}, "sites": [["N", "2i", 0.076, 0.2547, 0.327], ["N", "2i", 0.2015, 0.6807, 0.727], ["H", "2i", 0.0305, 0.7965, 0.014], ["H", "2i", 0.1514, 0.9006, 0.7407], ["H", "2i", 0.2603, 0.3802, 0.6923], ["H", "2i", 0.3406, 0.6949, 0.7484], ["H", "2i", 0.312, 0.6882, 0.0824], ["H", "2i", 0.3668, 0.476, 0.4155], ["H", "2i", 0.373, 0.0822, 0.6971], ["H", "2i", 0.469, 0.4753, 0.1196], ["H", "2i", 0.4901, 0.0938, 0.8417], ["Eu", "2i", 0.3118, 0.0861, 0.381], ["C", "2i", 0.0231, 0.6911, 0.368], ["C", "2i", 0.0266, 0.159, 0.6336], ["C", "2i", 0.0435, 0.3092, 0.0059], ["C", "2i", 0.0489, 0.5695, 0.0146], ["C", "2i", 0.0903, 0.5554, 0.6871], ["C", "2i", 0.0969, 0.7895, 0.7164], ["C", "2i", 0.0851, 0.4028, 0.3452], ["C", "2i", 0.1243, 0.4126, 0.6735], ["C", "2i", 0.2021, 0.6504, 0.398], ["C", "2i", 0.2263, 0.328, 0.0543], ["C", "2i", 0.2315, 0.5058, 0.388], ["C", "2i", 0.2376, 0.583, 0.0611], ["C", "2i", 0.3249, 0.4644, 0.0807], ["C", "2i", 0.3669, 0.7518, 0.453], ["O", "2i", 0.0613, 0.9196, 0.3055], ["O", "2i", 0.1659, 0.1222, 0.5847], ["O", "2i", 0.2221, 0.062, 0.0978], ["O", "2i", 0.3564, 0.8853, 0.4967], ["O", "2i", 0.4385, 0.2436, 0.2416], ["O", "2i", 0.4823, 0.1645, 0.0092], ["O", "2i", 0.4919, 0.0675, 0.7438], ["O", "2i", 0.4797, 0.2959, 0.5352], ["S", "2i", 0.3474, 0.1856, 0.0983]], "relaxed_in": "r²SCAN+rVV10", "starting_structure": "a measured one from the Crystallography Open Database"}, "values": {"magnetic_order": "ferromagnetic", "kind_of_order_is_decided_in_this_method": false, "net_moment_μB_per_formula_unit": 6.01, "magnetisation_T": 0.2, "site_moments_μB": {"Eu": 6.03}, "spin_polarisation_at_fermi_level_percent": 70, "whole_band_gap_of_the_insulating_spin_eV": 3.11, "list_of_orders": [{"order": "parallel spins", "energy_meV_per_magnetic_atom": 0}, {"order": "spins opposed in none of the Eu–Eu pairs at 4.05 Å, none at 5.84 Å, all at 8.00 Å and all at 8.22 Å", "energy_meV_per_magnetic_atom": 0.4}, {"order": "spins opposed in none of the Eu–Eu pairs at 4.05 Å, none at 5.84 Å, none at 8.00 Å and all at 8.22 Å", "energy_meV_per_magnetic_atom": 0.4}, {"order": "spins opposed in none of the Eu–Eu pairs at 4.05 Å, none at 5.84 Å, all at 8.00 Å and none at 8.22 Å", "energy_meV_per_magnetic_atom": 0.5}, {"order": "spins opposed in all of the Eu–Eu pairs at 4.05 Å, none at 5.84 Å, all at 8.00 Å and all at 8.22 Å", "energy_meV_per_magnetic_atom": 1.4}]}, "ground_state": {"method": "r²SCAN+rVV10", "program": "dft", "energy_above_hull_meV_per_atom": 177}, "notes_on_the_results": {"notes": ["By their coarse meshes of k-points, the list's energies can be several meV off.", "Its Eu has a moment of about 6 μB, which marks it as trivalent, or nearly so. The real trivalent ion has no moment in its ground state, since its orbital moment, which is left out here, cancels its spin. r²SCAN+rVV10 also puts its one empty majority-spin 4f level at or just above the Fermi level, which closes any real gap or makes it far too narrow.", "The magnetic order is undecided, since the lowest states are too close to rank with confidence. One of them has opposed spins and no net moment, and the values are for another.", "This is the lowest state found from 16 collinear starts. The list's distances and energies, per Eu, are from rougher runs with fewer k-points, on the structure relaxed from parallel spins. With the full k-points, and relaxed only where that promised a gain, the best other state lies 0.4 meV per Eu higher. The list leaves out further states, from +1.1 up.", "The ground state's Fermi level lies about 0.2 eV below a gap of about 2.9 eV, with 2 holes between them for every 70 atoms. A functional without exact exchange, or a high symmetry, can spread out a carrier that the real crystal traps. It is a half-metal, with its gap in the minority spin. The polarisation's average reaches an edge of that gap, so the polarisation isn't a half-metal's 100% in the other spin, and the crystal may only be near one. r²SCAN puts europium's filled 4f states too high, which often closes a gap, and then makes its magnetic order and spin polarisation unreliable. In that functional the crystal's electrons nearly fill whole bands, so the real one may well be a semiconductor.", "r²SCAN+rVV10 can choose the wrong magnetic order in a metal."]}}